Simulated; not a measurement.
{"formula": "LuCo2", "space_group": "Fd-3m", "property": "magnetocrystalline anisotropy and orbital moments", "method": {"name": "r²SCAN with spin–orbit coupling, by second variation with a local stand-in for r²SCAN's exchange–correlation kernel in the spins' response", "program": "dft", "known_error": "We haven't tested its orbital moments against measurements."}, "notes": ["Orbital moments are means over a site's atoms, within atomic spheres, in second variation, and positive where parallel to the atom's spin.", "The finest k-mesh has 432 points, with 60 empty bands and a smearing of 0.1 eV.", "The remaining notes are on the crystal's structure and ground state.", "r²SCAN can give a metal moments that are too large, or that the real one lacks, and can choose the wrong order."], "structure": {"origin_choice": 2, "cell": {"a": 7.053}, "sites": [["Lu", "8a", 0.125, 0.125, 0.125], ["Co", "16d", 0.5, 0.5, 0.5]], "relaxed_in": "r²SCAN", "starting_structure": "a measured one from the Crystallography Open Database"}, "values": {"anisotropy_constant_MJ_per_m3": null, "spin_magnetisation_T": 0.59, "orbital_moments_μB": {"spins along a": {"Lu": -0.015, "Co": 0.09}}}, "ground_state": {"method": "r²SCAN", "program": "dft", "energy_above_hull_meV_per_atom": 0, "magnetic_order": "ferromagnetic"}, "notes_on_the_results": {"notes": ["Spin–orbit coupling is added to the collinear state by second variation. In r²SCAN the spin moments within atomic spheres are Lu −0.26, Co 1.51 μB.", "The crystal and its order are cubic, so to second order in the coupling no direction is favoured. The fourth-order constant that is left isn't calculated. In a metal it is usually some hundredths of a MJ/m³, but can be much more where an atom has a large orbital moment."]}, "run_times": {"this_property": ["r²SCAN single point with force-theorem magnetic anisotropy (6 atoms, 432 k-points, spin-polarised): 29 s on 4 vCPUs (AMD EPYC)."]}}